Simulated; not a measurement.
{"formula": "CaY3Ag4", "space_group": "P4/mmm", "property": "Bader charges", "method": {"name": "r²SCAN, with Bader's analysis of the density", "program": "our DFT code", "known_error": "In our tests on over 100 crystals, our DFT code's and VASP's mean charges of an element differed by 0.01 e in the median, and by about 0.3 e at most, in perchlorates, where our DFT code's match a calculation with all the electrons."}, "notes": ["A Bader charge is not an oxidation state: in a salt it's usually smaller, and in an alloy it also counts how the atoms share the space.", "Our own script averages the atoms' charges, and gives any maximum of the density on a bond between two like atoms of a non-metal or metalloid to those atoms.", "Electrons between the atoms, as in an electride, count as an atom's unless the density has a maximum there."], "values": {"mean_charges_e": {"Ca": 1.33, "Y": 1.59, "Ag": -1.52}, "mean_basin_volumes_Å3": {"Ca": 14.5, "Y": 17.4, "Ag": 31.3}}, "structure": {"cell": {"a": 5.145, "c": 7.253}, "sites": [["Ca", "1a", 0, 0, 0], ["Y", "1b", 0, 0, 0.5], ["Y", "1c", 0.5, 0.5, 0], ["Y", "1d", 0.5, 0.5, 0.5], ["Ag", "4i", 0, 0.5, 0.258]], "relaxed_in": "r²SCAN", "starting_structure": "a calculated one from the Alexandria database"}, "ground_state": {"method": "r²SCAN", "program": "our DFT code", "energy_above_hull_meV_per_atom": 11, "magnetic_order": "none"}, "run_times": {"this_property": ["Our DFT code, r²SCAN single point with Bader charges (8 atoms, 490 k-points): 20 s on 4 vCPUs (AMD EPYC)."]}}